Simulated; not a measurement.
{"formula": "Cs2KRhF6", "space_group": "Fm-3m", "property": "infrared spectrum", "method": {"name": "r²SCAN, from the harmonic vibrations at Γ and the Born charges", "program": "dft", "known_error": "In our tests of r²SCAN on 200 measured infrared and Raman lines of 41 crystals, half of the frequencies were within 1.6% and nine in ten within 7%, soft ones worst, but no intensity was compared with a measurement."}, "notes": ["By symmetry, the optical modes are A1g + Eg + 2T2g, seen in Raman spectra alone; 4T1u, seen in infrared spectra alone; and T1g + T2u, seen in neither.", "Only a few kinds of bond are examined in naming a mode's motion, so it may also stretch others.", "The lines are at their harmonic, transverse frequencies. Stability away from Γ wasn't calculated. Intensities are areas, averaged over directions and for a mole of the formula as it's written. A relative one has the largest as 100, and is null where symmetry forbids the line. Only the main shares of the kinetic energy are given.", "The remaining notes are on the crystal's structure and ground state.", "In our tests on compounds of Rh, Ir, Pd, Pt or Au with oxygen or a halogen, the gap in r²SCAN was typically 30 to 50% narrower than HSE06's, which may itself be too wide."], "structure": {"cell": {"a": 9.062}, "sites": [["Cs", "8c", 0.25, 0.25, 0.25], ["K", "4a", 0, 0, 0], ["Rh", "4b", 0.5, 0.5, 0.5], ["F", "24e", 0.2804, 0, 0]], "relaxed_in": "r²SCAN", "starting_structure": "a calculated one from the Materials Project"}, "values": {"infrared_active_lines": 4, "strongest_line_cm-1": 502, "its_intensity_km_per_mol": 1237, "total_intensity_km_per_mol": 1685, "highest_polar_longitudinal_frequency_cm-1": 549, "lines": [{"frequency_cm-1": 64, "symmetry": "T2g", "relative_intensity": null, "raman_active": true, "kinetic_energy": "Cs 100%"}, {"frequency_cm-1": 73, "symmetry": "T1g", "relative_intensity": null, "raman_active": false, "kinetic_energy": "F 100%", "motion": "turns RhF₆ groups"}, {"frequency_cm-1": 77, "symmetry": "T1u", "relative_intensity": 13, "raman_active": false, "kinetic_energy": "Cs 49%, Rh 22%, F 22%"}, {"frequency_cm-1": 169, "symmetry": "T1u", "relative_intensity": 21, "raman_active": false, "kinetic_energy": "K 81%, F 16%"}, {"frequency_cm-1": 191, "symmetry": "T2g", "relative_intensity": null, "raman_active": true, "kinetic_energy": "F 100%", "motion": "bends RhF₆ groups"}, {"frequency_cm-1": 211, "symmetry": "T2u", "relative_intensity": null, "raman_active": false, "kinetic_energy": "F 100%", "motion": "bends RhF₆ groups"}, {"frequency_cm-1": 260, "symmetry": "T1u", "relative_intensity": 2, "raman_active": false, "kinetic_energy": "F 71%, Rh 23%", "motion": "bends RhF₆ groups"}, {"frequency_cm-1": 491, "symmetry": "Eg", "relative_intensity": null, "raman_active": true, "kinetic_energy": "F 100%", "motion": "stretches Rh–F antisymmetrically"}, {"frequency_cm-1": 502, "symmetry": "T1u", "relative_intensity": 100, "raman_active": false, "kinetic_energy": "F 68%, Rh 31%", "motion": "stretches Rh–F antisymmetrically"}, {"frequency_cm-1": 535, "symmetry": "A1g", "relative_intensity": null, "raman_active": true, "kinetic_energy": "F 100%", "motion": "stretches Rh–F symmetrically"}]}, "ground_state": {"method": "r²SCAN", "program": "dft", "energy_above_hull_meV_per_atom": 0, "magnetic_order": "none"}, "notes_on_the_results": {"notes": ["The Born charges, as means over directions and each element's atoms, are 1.34 for Cs, 1.36 for K, 2.47 for Rh and −1.09 for F. A line's dipole needn't follow from the mean Born charges, since their principal values run from −1.75 to −0.75 for F. A flat surface's strongest phonon polariton, at which the permittivity is −1, lies at 535 cm⁻¹."]}, "run_times": {"this_property": ["r²SCAN DFPT Γ-point phonons, permittivity and Born charges with their ground state (10 atoms, 5×5×5 k-mesh, further k-points of its own for the field's response): 34 s on 16 vCPUs (Intel Xeon)."]}}